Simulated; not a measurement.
{"formula": "K2LiBO3", "space_group": "C2", "property": "effective masses", "method": {"name": "r²SCAN without spin–orbit coupling or phonons, as the bare bands' conductivity masses, averaged over each edge's carriers at 300 K", "program": "The DFT code and BoltzTraP2 26.3.1", "known_error": "We have no test on bands as narrow as its holes', whose masses depend strongly on the functional, and whose real carriers often hop as small polarons, while in our tests the electrons' masses of 12 semiconductors were 8% off HSE06's."}, "notes": ["A carrier's mass is the harmonic mean over directions.", "The distance to the next band is the least at one k-point, among the states within 0.1 eV of the edge.", "Values are capped at 50 mₑ. A heavier mass is only rough, and the interpolation's noise can make it far too light.", "Coordinates of k are in the reciprocal axes of the conventional cell.", "The remaining notes are on the crystal's structure and ground state.", "The gap in r²SCAN is typically 20 to 30% too narrow, by our tests."], "values": {"electron_mass_mₑ": 0.55, "electron_masses_by_direction_mₑ": {"at 30° from the normal to the bc plane": 0.46, "along b": 0.57, "at 30° from c": 0.62}, "electron_density_of_states_mass_mₑ": 0.54, "effective_density_of_conduction_states_at_300_K_per_cm3": 1e+19, "conduction_bottom_at": "Γ", "distance_to_the_next_conduction_band_eV": 1.86, "hole_mass_mₑ": 11, "hole_masses_by_direction_mₑ": {"at 2° from c": 4.2, "along b": 40, "at 2° from the normal to the bc plane": "over 50"}, "hole_density_of_states_mass_mₑ": 17, "effective_density_of_valence_states_at_300_K_per_cm3": 1.8e+21, "valence_top_at": "near k = (0.39, 0.02, −0.09)", "distance_to_the_next_valence_band_eV": 0.02}, "structure": {"cell": {"a": 8.718, "b": 6.062, "c": 7.329, "beta": 102.9}, "sites": [["K", "2a", 0, 0, 0], ["K", "2b", 0, 0.1625, 0.5], ["K", "4c", 0.1741, 0.6646, 0.6764], ["Li", "4c", 0.1354, 0.4066, 0.9687], ["B", "4c", 0.1477, 0.6389, 0.2166], ["O", "4c", 0.0674, 0.4374, 0.2116], ["O", "4c", 0.13, 0.8072, 0.3351], ["O", "4c", 0.2409, 0.6661, 0.0856]], "relaxed_in": "r²SCAN", "starting_structure": "a measured one from the Crystallography Open Database"}, "ground_state": {"method": "r²SCAN", "program": "dft", "energy_above_hull_meV_per_atom": 0, "magnetic_order": "none"}, "notes_on_the_results": {"notes": ["Holes, whose edge lies at a point near k = (0.39, 0.02, −0.09): 4.22 mₑ at 2° from c, 39.5 along b and 64 at 2° from the normal to the bc plane, with a harmonic mean of 10.8. Their density-of-states mass, with all bands and valleys, is 17.0 mₑ. At the edge's own wavevector, the next band lies 0.22 eV lower. Among the states within 0.1 eV of the edge, that vertical distance falls to about 0.02 eV."]}, "run_times": {"this_property": ["r²SCAN single point with band energies, 5 runs (14 atoms, 48 k-points): from 9 s (bands at 86 k-points) to 22 s (bands at 320 k-points) on 16 vCPUs (AMD EPYC), summing to 76 s.", "r²SCAN single point with band energies (14 atoms, 48 k-points, bands at 1 k-point): 6 s on 4 vCPUs (AMD EPYC).", "BoltzTraP2, band interpolation and Boltzmann transport (14 atoms, 3 bands, 471 irreducible k-points): 6 s on 4 vCPUs (AMD EPYC).", "Together these used 21 vCPU-minutes."]}}